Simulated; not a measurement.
{"title": "A matched pair for the selective deposition of Ru: Ru(cymene)(chd), with SiMe₂(NMe₂)₂ as the inhibitor, on TiN(100) and on Si₃N₄", "precursor": "Ru(cymene)(chd) [(1,3-cyclohexadiene)(p-cymene)ruthenium]", "inhibitor": "SiMe₂(NMe₂)₂ [bis(dimethylamino)dimethylsilane]", "co-reactant": "H₂ [hydrogen]", "series": ["Selective deposition: each precursor, after SiMe₂(NMe₂)₂ [bis(dimethylamino)dimethylsilane], on two surfaces. The first is bare TiN(100), and the second is amorphous Si₃N₄ with 4.3 NH₂ and 4.3 NH per nm²", "Selective deposition: Ru(cymene)(chd) [(1,3-cyclohexadiene)(p-cymene)ruthenium], after each inhibitor, on two surfaces. The first is bare TiN(100), and the second is amorphous Si₃N₄ with 4.3 NH₂ and 4.3 NH per nm²"], "method": "Plane-wave PAW DFT, on periodic slabs. Learned potentials quenched any glass and proposed the poses and paths, and r²SCAN+rVV10 refined the lowest, so it gives the structures, bond lengths and charges. The other functionals' energies are single points on those structures, with hybrids only where the slab has a gap. A lower pose or path may exist, and only a few sorts of first reaction were searched. On a layer those were up to three sorts at what is left of the surface, and one attack on the inhibitor.", "known_errors": "Such calculations failed our test of whether they predict a measured selectivity. A kinetic rule, which we fixed beforehand, turned their energies into a call of growth on one surface, on the other, or with no selectivity. It was right for 22 of 50 published cases (44%), where always saying “no selectivity” is right for 25. Of the 25 selective cases it got 6 and had 3 backwards, and it called 9 of the other 25 selective. Where all the functionals agreed it was right for 19 of 38. On 24 further cases it got 11, as does that same guess. This tests the slabs, the energies and that rule together, and says nothing of any one energy's accuracy. The simpler comparisons of rates that are given here weren't tested themselves, and neither they nor the methods' agreement should be read as a forecast of whether or where a film grows. Each surface is one small, ideal patch, which is taken to stay as it is. A rate is that of the most reactive site that was found, however scarce, so a face with few such sites can seem as reactive as one with many. Steps, grain boundaries, dirt, later reactions, the precursor's decomposition in the gas and the growth of nuclei are left out, so a ratio of first steps' rates isn't a film's selectivity. This method's transition states missed our check against measurements: r²SCAN+rVV10 put 18 of 19, mostly of small molecules on silicon and metals, lower against the gas than experiments do, and was off by 0.38 eV on average (76% of their mean size, or 3.7 decades in a rate at 250 °C), and rev-vdW-DF2 by 0.30 eV (59%). A second check judged r²SCAN+rVV10's mean errors by pass marks that we fixed beforehand. Its measurements are mostly of small molecules, and its desorptions mostly of weakly bound ones, near 200 K. The 55 free-energy barriers to desorption from metals were 22% off, mostly too high, which passes, but is no better than guessing one value for all (rev-vdW-DF2 was 30% off, mostly too low, and misses). Without Au and Ag r²SCAN+rVV10's error is 32%, which would miss. The 31 on bare oxides and graphite were 18% off, which passes (rev-vdW-DF2 was 29% off, and misses). The 20 prefactors of desorption were 1.5 decades off, mostly too high, which only just passes, but is no better than guessing one value for all. The 16 free-energy barriers to a first reaction on metals were 26% off, mostly too low, which misses (rev-vdW-DF2 was 26% off, mostly too low, and misses). The 14 free-energy barriers to a layer's decomposition on metals were 51% off, mostly too high, which misses, and is no better than guessing one value for all (rev-vdW-DF2 was 50% off, and misses). The worst was four times too high, in a perfect layer that left its fragments no free site, and 3 more layers gave no value. The 10 chances that a precursor reacts at a collision were 4.2 decades off, too high in 8, which misses, and is no better than guessing one value for all (rev-vdW-DF2 was 4.0 decades off, too high in 8, and misses). About half of those references are our estimates from the dose that saturates a face, whereas the calculation is for its best site. The 12 chances that H₂ or CH₄ reacts at a collision with a metal were 1.6 decades off, too high in 12, which passes (rev-vdW-DF2 was 1.0 decades off, too high in 10, and passes). The 43 full layers' densities were 27% off, which misses. On metals the outcome was right for 42 of 43 molecules that react on heating, and 18 of 27 that leave whole, which misses. Another 5 of its slowest cases hadn't ended. No rate was checked for a precursor of Mo, Ru or Hf, on a native oxide, or for any precursor on a layer. The Si₃N₄ slab isn't in its lowest form. The values here count from the slab as it was prepared, unless they say otherwise.", "definitions": "Energies are electronic ones, in eV, with no zero-point term. A binding energy, a top and a reaction energy count from the surface and the molecule apart, and are negative where they lie lower. A reaction's top is its highest saddle, or what stands in for one, and its products may lie higher still. Its barrier is that top above the whole molecule's bound state, as it's given. No barrier was searched between that state and the gas or a path's start, so the desorption barrier is taken as the binding's size. A reaction's values are those of the site where its path was followed, and its product may lie lower at another. A table of the fastest reaction's rates takes each method's own fastest at each temperature. But on a layer each reaction's way in from the gas was followed too, and gives the top where it's the harder step. A layer's loss counts from the intact layer, with any co-reactant apart. It's that of one of the better-held molecules, so a weaker one may go sooner, and the last ones later. A method that has no value for it is given r²SCAN+rVV10's in the fates. Those and the uptakes are a freshly dosed layer's, before any co-reactant. A star marks what is bound to the surface, and ·H a molecule or ligand that has taken up a hydrogen.", "rates": {"about": "Rates are by transition-state theory, from each named method's energies on r²SCAN+rVV10's structures, with a value for each temperature. The spread is the range of the methods' logarithms. rev-vdW-DF2 and optB88-vdW are close kin, so their agreement shows little. Gases are ideal, with their translation, rigid rotation, symmetry number and spin. Calculated vibrations are r²SCAN+rVV10's harmonic ones, of the whole molecule and of the surface's light atoms that it engages. A small imaginary one counts as real, and any under 50 cm⁻¹ is raised to that. Estimated vibrations come from a rule of ours, which turns a gas's rigid motions into soft vibrations and is fitted to calculated ones, so their prefactors are only typical ones. On 919 calculated states, most of them outside that fit, it misses the free energy's thermal part by 12% on average (about 13-fold in a rate at 280 °C), and by far more with bulky ligands, so it's shifted to match a like calculated state where there is one. For a bulky precursor that is bonded or reacting on an insulator's layer, that shift instead comes from fits of ours to how tightly its structure is held, made on about 4,000 calculated states. With each face left out in turn, they miss those states' thermal part by 5% on average (about threefold in a rate at 250 °C). They're less sure in the most crowded states, and at a top that is no saddle. On a conductor's layer the same fits are used, and are less sure, since they were made on insulators. They're corrected there by half of their mean miss on the clean face, for that precursor or else for others. Every site is taken to cover 0.2 nm², to match the calculated one, to ignore its neighbours and to trap each molecule that strikes it while it's empty. Desorption follows from that by detailed balance. “At once” marks a constant over kT/h, about 10¹³ s⁻¹, where this theory fails and no spread is given. A reaction's rate is how fast an unreacted site is converted for good, if that were its only reaction. A product can fall back until its by-product leaves, or until a further step uses it up, which is assumed to take a second. Only the time that a site spends unreacted is counted, so a rate can exceed that step's. A layer's group that leaves as a molecule counts as lost only once it's in the gas. An H atom that splits off an arriving molecule on a metal is assumed not to return. The rate includes the wait for a molecule, so it can't exceed the collisions, and methods that all reach that limit may still differ on the barrier. Tunnelling, other conformers and a weakly bound molecule's free gliding are left out, so the spread isn't the whole error. These are single steps on an ideal face, and not rates of growth.", "celsius": [150, 250, 350], "pressures_Pa": {"precursor": 10, "inhibitor": 100, "co-reactant": 100}}, "surfaces": {"TiN(100)": {"is": "bare TiN(100)", "work_function_eV": {"r²SCAN+rVV10": 2.79}}, "Si₃N₄": {"is": "amorphous Si₃N₄ with 4.3 NH₂ and 4.3 NH per nm²", "note": "This is one patch of 1.2 nm² of one glass, whose sites differ from each other and from other patches'. Its top has tetrahedra that share an edge, which may be unusually reactive.", "slab's_band_edges_from_the_vacuum_eV": {"r²SCAN+rVV10": {"highest_filled": -4.53, "lowest_empty": -0.76}, "HSE06-D3(BJ)": {"highest_filled": -5.15, "lowest_empty": -0.75}}}}, "precursor_on_the_clean_surfaces": {"Si₃N₄": {"cell": "1.16 nm², 105 atoms before the gas, 1×1 k-points and 510 eV", "whole_molecule": {"held_by": "no bond or hydrogen bond, going by distances", "shortest_distances_Å": {"its H to the face's N": 2.4}, "its_most_stretched_bond": "Ru–C, by 3%", "bader_charge_of_the_bound_molecule_e": -0.01, "binding_energy_eV": {"r²SCAN+rVV10": -1.03, "rev-vdW-DF2": -0.89, "optB88-vdW": -1.21, "HSE06-D3(BJ)": -1.17, "ωB97M-V": -1.18, "spread": "0.32 eV (31%)"}, "vibrations": "calculated"}, "fastest_reaction_by_r²SCAN+rVV10_at_250_C": {"equation": "N–H* + Ru(cymene)(chd) → N–Ru(cymene)(chd·H)*", "doubts": ["Some of these results are doubtful; see the notes after them."], "sort": "addition of the face's N–H to its chd ligand and its Ru", "lengths_at_its_top_Å": {"N–H, parting": 1.46, "H–C, forming": 2.49, "Ru–N, forming": 2.06}, "bader_charge_of_the_gas's_atoms_at_its_end_e": 0.48, "reaction_energy_eV": {"r²SCAN+rVV10": -0.18, "rev-vdW-DF2": -0.07, "HSE06-D3(BJ)": -0.24, "ωB97M-V": -0.03}, "vibrations": "calculated", "log10_prefactor_per_second_at_250_C": 13.6, "notes_on_the_results": {"doubts": ["By r²SCAN+rVV10 at 250 °C its product mostly falls back, so its rate rests on the assumed further step, and would be higher if that is quicker.", "On its path the molecule comes near its periodic image, so the values include that contact."]}}, "other_reactions": [{"equation": "N–H* + Ru(cymene)(chd) → N–Ru(chd)(cymene·H)*", "doubts": ["Some of these results are doubtful; see the notes after them."], "r²SCAN+rVV10": {"reaction_energy_eV": 0.37}, "notes_on_the_results": {"doubts": ["At 250 °C its product mostly falls back.", "Its saddle is very loose, or another motion's.", "On its path the molecule comes near its periodic image, so the values include that contact."]}}, {"equation": "Ru(cymene)(chd) → Ru(cymene)* + chd", "doubts": ["Some of these results are doubtful; see the notes after them."], "r²SCAN+rVV10": {"reaction_energy_with_the_by_product_in_the_gas_eV": 2.42, "the_same_with_the_product_settled_to_a_lower_form_which_the_rates_do_not_use_eV": 1.53}, "notes_on_the_results": {"doubts": ["Another proposed path, which might be lower, came to nothing in DFT."]}}]}}, "inhibitor_on_the_clean_surfaces": {"TiN(100)": {"cell": "1.16 nm², 104 atoms before the gas, 3×3 k-points and 510 eV", "whole_molecule": {"held_by": "2 bonds between its N and the face's Ti", "shortest_distances_Å": {"its N to the face's Ti": 2.5}, "its_most_stretched_bond": "Si–N, by 4%", "bader_charge_of_the_bound_molecule_e": -0.07, "binding_energy_eV": {"r²SCAN+rVV10": -1.43, "rev-vdW-DF2": -1.17, "optB88-vdW": -1.4, "spread": "0.26 eV (18%)"}, "vibrations": "calculated", "desorption": {"log10_prefactor_per_second_at_250_C": 20.5, "log10_rate_constant_per_second": {"r²SCAN+rVV10": [4.8, 7.8, 9.8], "rev-vdW-DF2": [7.9, 10.3, 11.9], "optB88-vdW": [5.2, 8.2, 10.1], "spread": [3.1, 2.5, 2.1]}}}, "fastest_reaction_by_r²SCAN+rVV10_at_250_C": {"equation": "SiMe₂(NMe₂)₂ → SiMe₂(NMe₂)* + NMe₂*", "doubts": ["Some of these results are doubtful; see the notes after them."], "sort": "scission of its Si–NMe₂ bond", "lengths_at_its_top_Å": {"Si–N, parting": 2.28}, "bader_charge_of_the_gas's_atoms_at_its_end_e": 0.17, "barrier_eV": {"rev-vdW-DF2": 0.99, "optB88-vdW": 1.02}, "top_eV": {"r²SCAN+rVV10": -0.45, "rev-vdW-DF2": -0.18, "optB88-vdW": -0.37, "spread": "0.27 eV (60%)"}, "reaction_energy_eV": {"r²SCAN+rVV10": -1.52, "rev-vdW-DF2": -1.19, "optB88-vdW": -1.42, "spread": "0.33 eV (22%)"}, "vibrations": "calculated", "log10_prefactor_per_second_at_250_C": 11.1, "notes_on_the_results": {"doubts": ["Its reaction energy is that of a lower form of the product, to which no way was calculated."]}}, "log10_rate_of_the_fastest_reaction_per_site_per_second": {"r²SCAN+rVV10": [-0.4, -0.8, -2.6], "rev-vdW-DF2": [-2.9, -3.6, -5.2], "optB88-vdW": [-1.0, -1.6, -3.3], "spread": [2.5, 2.8, 2.6]}, "other_reactions": [{"equation": "SiMe₂(NMe₂)₂ → C₆H₁₇N₂Si* + H*, by C–H scission, with the H going to the face's N", "r²SCAN+rVV10": {"reaction_energy_eV": -0.26}, "notes_on_the_results": {"doubts": ["At 250 °C its product mostly falls back."]}}, {"equation": "SiMe₂(NMe₂)₂ → C₆H₁₇N₂Si* + H*, by C–H scission, on the face's metal atoms", "r²SCAN+rVV10": {"reaction_energy_eV": -1.25}}]}, "Si₃N₄": {"cell": "1.16 nm², 105 atoms before the gas, 1×1 k-points and 510 eV", "whole_molecule": {"held_by": "1 hydrogen bond between its N and the face's H", "shortest_distances_Å": {"its N to the face's H": 2.31}, "bader_charge_of_the_bound_molecule_e": 0.0, "binding_energy_eV": {"r²SCAN+rVV10": -0.75, "rev-vdW-DF2": -0.66, "optB88-vdW": -0.92, "HSE06-D3(BJ)": -0.81, "ωB97M-V": -0.87, "spread": "0.26 eV (35%)"}, "vibrations": "calculated", "desorption": {"log10_prefactor_per_second_at_250_C": 18.2, "log10_rate_constant_per_second": {"r²SCAN+rVV10": [10.6, 12.0, 13.0], "rev-vdW-DF2": [11.7, 12.9, "at once"], "optB88-vdW": [8.6, 10.4, 11.7], "HSE06-D3(BJ)": [9.9, 11.5, 12.5], "ωB97M-V": [9.2, 11.0, 12.1], "spread": [3.1, 2.5, null]}}}, "fastest_reaction_by_r²SCAN+rVV10_at_250_C": {"equation": "N–H* + SiMe₂(NMe₂)₂ → N–SiMe₂(NMe₂)* + HNMe₂", "sort": "exchange of its NMe₂ with the face's N–H", "lengths_at_its_top_Å": {"N–H, parting": 1.69, "H–N, forming": 1.07, "Si–N, forming": 2.45}, "barrier_eV": {"r²SCAN+rVV10": 1.43, "rev-vdW-DF2": 1.38, "optB88-vdW": 1.43, "HSE06-D3(BJ)": 1.43, "ωB97M-V": 1.49, "spread": "0.11 eV (8%)"}, "top_eV": {"r²SCAN+rVV10": 0.68, "rev-vdW-DF2": 0.72, "optB88-vdW": 0.5, "HSE06-D3(BJ)": 0.61, "ωB97M-V": 0.62, "spread": "0.22 eV (32%)"}, "reaction_energy_with_the_by_product_in_the_gas_eV": {"r²SCAN+rVV10": -0.47, "rev-vdW-DF2": -0.41, "optB88-vdW": -0.56, "HSE06-D3(BJ)": -0.62, "ωB97M-V": -0.55, "spread": "0.21 eV (45%)"}, "desorption_barrier_of_the_by_product_eV": {"r²SCAN+rVV10": 0.43, "rev-vdW-DF2": 0.41, "HSE06-D3(BJ)": 0.48, "ωB97M-V": 0.45}, "vibrations": "calculated", "log10_prefactor_per_second_at_250_C": 11.3}, "log10_rate_of_the_fastest_reaction_per_site_per_second": {"r²SCAN+rVV10": [-10.9, -9.2, -8.0], "rev-vdW-DF2": [-11.4, -9.6, -8.3], "optB88-vdW": [-8.8, -7.5, -6.6], "HSE06-D3(BJ)": [-10.1, -8.6, -7.5], "ωB97M-V": [-10.3, -8.7]}}}, "inhibitor_layers": {"TiN(100)": {"form": "a layer of SiC₄H₁₂N and C₂H₆N from SiMe₂(NMe₂)₂, held by Si–N and N–Ti bonds (SiMe₂(NMe₂)₂ → SiC₄H₁₂N* + C₂H₆N*)", "molecules_in_the_cell": 2, "molecules_per_nm2": 1.1, "height_Å": 4.0, "bonds_to_the_face_of_its_largest_fragment": {"Si–N": {"for_each_molecule": 1.0, "mean_Å": 1.73}, "N–Ti": {"for_each_molecule": 1.0, "mean_Å": 2.36}}, "share_of_the_face_hidden_from_above": 0.72, "widest_opening_from_above_Å": 2.9, "widest_opening_with_one_missing_Å": 9.0, "energy_of_adding_the_first_eV": {"r²SCAN+rVV10": -1.53, "rev-vdW-DF2": -1.19, "optB88-vdW": -1.41, "spread": "0.34 eV (22%)"}, "loss_by_heat": {"equation": "C₄H₁₂NSi* → CH₃* + C₃H₉NSi*", "doubts": ["Only the scission of one of each molecule's Si–C bonds was searched. Its other bonds may part far sooner.", "Some of these results are doubtful; see the notes after them."], "top_eV": {"r²SCAN+rVV10": 1.71, "rev-vdW-DF2": 1.73, "optB88-vdW": 1.75, "spread": "0.04 eV (2%)"}, "reaction_energy_eV": {"r²SCAN+rVV10": 1.44, "rev-vdW-DF2": 1.49, "optB88-vdW": 1.44, "spread": "0.05 eV (3%)"}, "vibrations": "calculated and estimated", "log10_rate_of_crossing_its_top_per_molecule_per_second": {"r²SCAN+rVV10": [-7.1, -3.3, -0.7], "rev-vdW-DF2": [-7.4, -3.5, -0.9], "optB88-vdW": [-3.6, -1.0]}, "notes_on_the_results": {"doubts": ["By r²SCAN+rVV10 at 250 °C its product mostly falls back, so its rate of crossing is an upper limit on its decomposing by this path.", "In C₄H₁₂NSi* → CH₃* + C₃H₉NSi* nothing was followed to the gas. Its products lie where the path ended, which may be far above their lowest places. So the molecule may decompose nearly as fast as it crosses that top."]}}, "loss_by_H₂": {"equation": "C₄H₁₂NSi* + H₂ → C₄H₁₃NSi + H*", "top_eV": {"r²SCAN+rVV10": 2.3, "rev-vdW-DF2": 2.22, "optB88-vdW": 2.23, "spread": "0.08 eV (3%)"}, "reaction_energy_with_the_by_product_in_the_gas_eV": {"r²SCAN+rVV10": 2.09, "rev-vdW-DF2": 1.86, "optB88-vdW": 2.05, "spread": "0.23 eV (11%)"}, "vibrations": "calculated", "log10_rate_per_molecule_per_second": {"r²SCAN+rVV10": [-24.6, -19.1, -15.4], "rev-vdW-DF2": [-23.7, -18.4, -14.8], "optB88-vdW": [-23.7, -18.4, -14.8], "spread": [0.9, 0.7, 0.6]}, "notes_on_the_results": {"doubts": ["Bonds other than its own changed too, and the energies include that."]}}}, "Si₃N₄": {"no_layer": "No layer was built, since by r²SCAN+rVV10 the whole molecule leaves within a second even at 100 °C, and no reaction that was found would leave a lasting product within an hour at 1 kPa and up to 400 °C."}}, "precursor_on_a_full_layer": {"TiN(100)": {"note": "These take the layer as given, though r²SCAN+rVV10 doesn't show it to stay at 350 °C.", "cell": "1.78 nm², with 214 atoms in the slab and its layer, 2×2 k-points and a cutoff of 510 eV", "whole_molecule": {"held_by": "no bond or hydrogen bond, going by distances", "shortest_distances_Å": {"its H to the face's Ti": 2.97}, "height_of_its_Ru_above_the_undisturbed_layer's_highest_heavy_atom_Å": 2.9, "bader_charge_of_the_bound_molecule_e": -0.03, "binding_energy_eV": {"r²SCAN+rVV10": -0.84, "rev-vdW-DF2": -0.7, "optB88-vdW": -1.02, "spread": "0.32 eV (38%)"}, "vibrations": "estimated", "desorption": {"log10_prefactor_per_second_at_250_C": 18.9, "log10_rate_constant_per_second": {"r²SCAN+rVV10": [10.2, 11.9, 13.0], "rev-vdW-DF2": [11.9, "at once", "at once"], "optB88-vdW": [8.1, 10.2, 11.6], "spread": [null, null]}}}, "fastest_reaction_by_r²SCAN+rVV10_at_250_C": {"equation": "Ru(cymene)(chd) → Ru(cymene)* + chd*", "doubts": ["Some of these results are doubtful; see the notes after them."], "sort": "scission of its Ru–chd bond", "lengths_at_its_top_Å": {"Ru–C, parting": 2.16}, "barrier_eV": {"r²SCAN+rVV10": 2.19, "rev-vdW-DF2": 2.39, "optB88-vdW": 2.23, "spread": "0.20 eV (9%)"}, "reaction_energy_eV": {"r²SCAN+rVV10": 0.23, "rev-vdW-DF2": 0.47, "optB88-vdW": -0.11, "spread": "0.58 eV (252%)"}, "vibrations": "estimated", "log10_prefactor_per_second_at_250_C": 10.9, "notes_on_the_results": {"doubts": ["Its saddle wasn't followed down to the reactants and the products.", "Other bonds changed too, or an inhibitor was pushed up, and the energies include that."]}}, "log10_rate_of_the_fastest_reaction_per_site_per_second": {"r²SCAN+rVV10": [-20.8, -17.7, -15.5], "rev-vdW-DF2": [-24.9, -21.0, -18.2], "optB88-vdW": [-19.2, -16.3, -14.4], "spread": [5.7, 4.7]}}}, "precursor_on_a_layer_with_one_molecule_missing": {"TiN(100)": {"note": "These take the layer as given, though r²SCAN+rVV10 doesn't show it to stay at 350 °C.", "cell": "1.78 nm², with 187 atoms in the slab and its layer, 2×2 k-points and a cutoff of 510 eV", "whole_molecule": {"held_by": "no bond or hydrogen bond, going by distances", "shortest_distances_Å": {"its H to the face's Ti": 2.42}, "height_of_its_Ru_above_the_undisturbed_layer's_highest_heavy_atom_Å": 1.4, "bader_charge_of_the_bound_molecule_e": -0.1, "binding_energy_eV": {"r²SCAN+rVV10": -1.36, "rev-vdW-DF2": -1.13, "optB88-vdW": -1.49, "spread": "0.36 eV (26%)"}, "vibrations": "estimated", "desorption": {"log10_prefactor_per_second_at_250_C": 18.9, "log10_rate_constant_per_second": {"r²SCAN+rVV10": [4.0, 6.9, 8.8], "rev-vdW-DF2": [6.9, 9.2, 10.7], "optB88-vdW": [2.6, 5.7, 7.8], "spread": [4.3, 3.5, 2.9]}}}, "fastest_reaction_by_r²SCAN+rVV10_at_250_C": {"equation": "Ru(cymene)(chd) → Ru(cymene)* + chd*", "sort": "scission of its Ru–chd bond", "lengths_at_its_top_Å": {"Ru–C, parting": 3.16}, "barrier_eV": {"r²SCAN+rVV10": 1.27, "rev-vdW-DF2": 1.26, "optB88-vdW": 1.06, "spread": "0.21 eV (17%)"}, "reaction_energy_eV": {"r²SCAN+rVV10": -1.99, "rev-vdW-DF2": -1.65, "optB88-vdW": -2.13, "spread": "0.48 eV (24%)"}, "vibrations": "estimated", "log10_prefactor_per_second_at_250_C": 14.2}, "log10_rate_of_the_fastest_reaction_per_site_per_second": {"r²SCAN+rVV10": [-0.5, -0.3, -0.3], "rev-vdW-DF2": [-2.9, -2.5, -2.2], "optB88-vdW": [2.3, 2.9, 2.3], "spread": [5.2, 4.5]}}}, "run_times": {"about": "Measured hours of all the calculations that this pair draws on, most of which other records share. A card is a GPU.", "programs": ["dft", "dft", "PET-MAD-S 1.6.0", "dft-python", "simple-dftd3 1.7"], "r²SCAN+rVV10": {"core_hours": 2388.83}, "rev-vdW-DF2": {"core_hours": 162.03}, "optB88-vdW": {"core_hours": 173.26}, "HSE06-D3(BJ)": {"core_hours": 33.39, "card_hours": 0.03}, "ωB97M-V": {"core_hours": 41.75, "card_hours": 0.06}, "searches, and other runs": {"core_hours": 772.24, "card_hours": 0.3}}}